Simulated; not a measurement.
{"formula": "CaAg6F12", "space_group": "P-1", "property": "electric field gradients and quadrupole couplings", "method": {"name": "r²SCAN", "program": "dft", "known_error": "In our tests on 74 crystals, none a known magnet or with a U, 83 quadrupole couplings lay typically 10% from the measured ones, but small ones can be far off, and in four salts with nearly degenerate d orbitals Fe's Mössbauer splittings were mostly 1.6 to 3 times too large."}, "notes": ["The gradients are for atoms at rest. Vzz is the tensor's principal value of largest size. A coupling is the size of eQVzz/h, for the isotope's tabulated quadrupole moment Q (Stone, IAEA, INDC(NDS)-0833, 2021). A site's number counts its element's sites in the structure's order.", "The gradients are those of the magnetic state, whose order, uneven filling of the orbitals or slight distortion can give a site a gradient or an asymmetry that the structure's symmetry forbids. Where it makes a site's atoms differ, the largest is given. An NQR line leaves out the hyperfine field of that order, which would split it.", "The remaining notes are on the crystal's structure and ground state.", "r²SCAN can choose the wrong magnetic order, or give one to a crystal that really has none."], "caution": "Some of these results are doubtful; see the notes after them.", "values": {"sites": {"Ag1": {"Vzz_1e21_V_per_m2": -8.06, "asymmetry": 0.43}, "Ag2": {"Vzz_1e21_V_per_m2": -4.8, "asymmetry": 0.97}, "Ag3": {"Vzz_1e21_V_per_m2": -9.41, "asymmetry": 0.34}, "Ca": {"Vzz_1e21_V_per_m2": 2.01, "asymmetry": 0.11, "Vzz_axis": "at 90° to its shortest bond (to F)", "isotope": "43Ca", "quadrupole_coupling_size_MHz": 1.99, "highest_NQR_line_MHz": 0.425}, "F1": {"Vzz_1e21_V_per_m2": 10.1, "asymmetry": 0.15}, "F2": {"Vzz_1e21_V_per_m2": 9.54, "asymmetry": 0.37}, "F3": {"Vzz_1e21_V_per_m2": -8.85, "asymmetry": 0.43}, "F4": {"Vzz_1e21_V_per_m2": 8.46, "asymmetry": 0.6}, "F5": {"Vzz_1e21_V_per_m2": 12.7, "asymmetry": 0.26}, "F6": {"Vzz_1e21_V_per_m2": 13.1, "asymmetry": 0.13}}}, "structure": {"cell": {"a": 6.441, "b": 6.745, "c": 7.038, "alpha": 99.91, "beta": 98.64, "gamma": 103.53}, "sites": [["Ag", "2i", 0.1026, 0.272, 0.5969], ["Ag", "2i", 0.3241, 0.6064, 0.1226], ["Ag", "2i", 0.4113, 0.8493, 0.6862], ["Ca", "1a", 0, 0, 0], ["F", "2i", 0.0102, 0.1819, 0.2935], ["F", "2i", 0.1117, 0.3028, 0.9003], ["F", "2i", 0.1949, 0.6419, 0.4259], ["F", "2i", 0.3273, 0.9471, 0.0954], ["F", "2i", 0.3619, 0.1269, 0.6007], ["F", "2i", 0.4441, 0.5893, 0.7947]], "relaxed_in": "r²SCAN", "starting_structure": "a calculated one from the Alexandria database"}, "ground_state": {"method": "r²SCAN", "program": "dft", "energy_above_hull_meV_per_atom": 42, "magnetic_order": "antiferromagnetic"}, "notes_on_the_results": {"notes": ["Where the asymmetry is near 1, Vzz's sign and axis say little.", "The remaining notes are on the crystal's structure and ground state.", "The crystal's relaxation moved far from the starting structure.", "The crystal's relaxation began in space group R-3 with 19 atoms in the primitive cell, and didn't keep that symmetry.", "Without a U, the gap in r²SCAN of a compound with moments on an open d shell can be several times too narrow."]}, "run_times": {"this_property": ["r²SCAN single point with electric field gradients (19 atoms, 144 k-points, spin-polarised): 5.2 min on 4 vCPUs (Intel Xeon)."]}}